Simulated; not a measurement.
{"formula": "MgZrZn", "space_group": "I4mm", "property": "plasma frequency and Fermi velocity", "method": {"name": "r²SCAN", "program": "The DFT code and BoltzTraP2 26.3.1", "known_error": "In our tests on 28 metals, its plasma frequencies missed the measured ones by 13% in the median and were mostly too high, most of all in the magnets Fe and FeSn, at 1.7 and 2.6 times the measured."}, "notes": ["BoltzTraP2 interpolated the bands from 840 irreducible k-points. The sums over the Fermi surface are at 300 K, without spin–orbit coupling. The plasma frequency is Drude's, unscreened. All electrons are taken to have one mean free path λ, which isn't calculated. Correlations that make electrons heavier are left out.", "These are the figures of the magnetic order that is given, and can change much with that order."], "caution": "The crystal's structure or ground state is in some doubt; see the notes after the results.", "values": {"plasma_frequency_eV": 4.14, "rms_fermi_velocity_1e5_m_per_s": 4.86, "resistivity_times_mean_free_path_1e-16_ohm_m2": 15.1, "lowest_plasma_frequency_eV": 2.26, "highest_plasma_frequency_eV": 4.81, "resistivity_times_mean_free_path_along_best_axis_1e-16_ohm_m2": 11.3, "resistivity_times_mean_free_path_along_worst_axis_1e-16_ohm_m2": 45.6, "spin_polarisation_of_current_percent": -10}, "structure": {"cell": {"a": 3.107, "c": 12.033}, "sites": [["Mg", "2a", 0, 0, 0], ["Zr", "2a", 0, 0, 0.3025], ["Zn", "2a", 0, 0, 0.6488]], "relaxed_in": "r²SCAN", "starting_structure": "a calculated one from the Alexandria database"}, "ground_state": {"method": "r²SCAN", "program": "dft", "energy_above_hull_meV_per_atom": 66, "magnetic_order": "ferromagnetic", "kind_of_order_is_decided_in_this_method": false}, "notes_on_the_results": {"notes": ["The plasma frequency is 4.81 eV in the ab plane and 2.26 along c, with a root mean square of 4.14.", "The resistivity times λ is 11.3 × 10⁻¹⁶ Ω m² in the ab plane and 45.6 along c, with a harmonic mean of 15.1.", "The mean plasma frequency is 2.77 eV for the majority spin and 3.07 eV for the minority spin, which add in squares. In these sums the two spins have 0.18 and 0.36 states per eV and atom, with root-mean-square velocities of 5.59 and 4.43 × 10⁵ m/s. With one relaxation time, the current's spin polarisation is 10%, in favour of the minority spin.", "The remaining notes are on the crystal's structure and ground state.", "The magnetic order is undecided, since the lowest states are too close to rank with confidence. DFT often gives a metal weak moments that the real one lacks, so this one's may not be real."]}, "run_times": {"this_property": ["r²SCAN single point with band energies (3 atoms, 3,888 k-points, bands at 157 k-points, spin-polarised): 49 s on 4 vCPUs (AMD EPYC).", "r²SCAN single point with band energies, 4 runs (3 atoms, 3,888 k-points, spin-polarised): from 17 s (bands at 320 k-points) to 22 s (bands at 840 k-points) on 16 vCPUs (AMD EPYC), summing to 79 s.", "BoltzTraP2, band interpolation and Boltzmann transport, 3 runs (3 atoms, 6 bands): from 9 s (335 irreducible k-points) to 13 s (840 irreducible k-points) on 4 vCPUs (AMD EPYC), summing to 32 s.", "Together these used 26 vCPU-minutes."]}}